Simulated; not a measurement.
{"formula": "CsTlCrO4", "space_group": "P2_1/m", "property": "spin–orbit splittings at the band edges", "method": {"name": "r²SCAN with spin–orbit coupling", "program": "dft", "known_error": "In our tests on 11 semiconductors with no atom heavier than tellurium, r²SCAN's split-off energies were typically 5% under the measured ones (in Carrier and Wei, arXiv:cond-mat/0403409), while its gaps are usually too narrow, and its spin splittings have had only one test against measurement (Sakano et al., arXiv:1205.3005)."}, "notes": ["The bands, and so the gap, were made self-consistent with spin–orbit coupling, with no atom moved.", "The crystal has an inversion, which with time reversal keeps every level twofold, so no band's spins are split.", "Coordinates of k are in the reciprocal axes of the conventional cell.", "The remaining notes are on the crystal's structure and ground state.", "In a chromate or an alkali metal's vanadate, the gap in r²SCAN can be too wide, as four were by 15 to 23% in our tests."], "structure": {"cell": {"a": 5.653, "b": 6.034, "c": 8.268, "beta": 102.67}, "sites": [["Cs", "2e", 0.1849, 0.25, 0.1164], ["Tl", "2e", 0.7998, 0.25, 0.4734], ["Cr", "2e", 0.4179, 0.25, 0.7275], ["O", "2e", 0.3522, 0.25, 0.5209], ["O", "2e", 0.7144, 0.25, 0.7893], ["O", "4f", 0.3053, 0.026, 0.7942]], "relaxed_in": "r²SCAN", "starting_structure": "a calculated one from the Alexandria database"}, "values": {"r²SCAN_gap_without_the_coupling_eV": 2.71, "r²SCAN_gap_with_the_coupling_eV": 2.66, "valence_top_at": "near k = (0.5, 0, −0.48)", "conduction_bottom_at": "near k = (0.47, 0.01, −0.25)", "valence_spin_splitting_meV": 0, "valence_spin_splitting_coefficient_α_eV_Å": 0, "conduction_spin_splitting_meV": 0, "conduction_spin_splitting_coefficient_α_eV_Å": 0}, "ground_state": {"method": "r²SCAN", "program": "dft", "energy_above_hull_meV_per_atom": 6, "magnetic_order": "none"}, "notes_on_the_results": {"notes": ["Without the coupling, neither edge is a threefold level that lies clear of the other bands, so no split-off energy is given."]}, "run_times": {"this_property": ["r²SCAN+SOC single point with band energies (14 atoms, 36 k-points, with a search for the band edges over many further k-points): 23 s on 16 vCPUs (Intel Xeon)."]}}